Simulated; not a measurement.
{"molecule": "CrO2Br", "what": "How bromodioxochromium ionises, takes up an electron and breaks into ions, in the gas", "formula": "BrCrO2", "about": "Each species is calculated as one molecule in vacuum, in its lowest form found. Molecules are chosen to fill series, and some have never been made.", "series": ["The ions of MO2Br, in the gas", "The ions of CrO2X, in the gas", "The ions of CrOₙBr, in the gas", "The ions of CrO2Brₙ, in the gas", "Ions by the loss of O from MO2Br, in the gas", "Ions by the loss of O from CrO2X, in the gas", "Ions by the loss of O from CrO2Brₙ, in the gas", "Ions by the loss of Br from MO2Br, in the gas", "Ions by the loss of X from CrO2X, in the gas", "Ions by the loss of Br from CrOₙBr, in the gas"], "method": {"program": "PySCF 2.15.1, with density fitting. Our own code converges most of its orbitals, by direct minimisation, moves the atoms, and does some of its sums in a faster order.", "structures": "Relaxed in ωB97X-D3(BJ) and def2-TZVP (def2-SVP on C and H past 12 atoms), with core potentials beyond Kr, and with diffuse s and p functions for an anion. Differences of its forces gave the harmonic vibrations. Hirshfeld's charges and spins rest on spherical, spin-restricted Hartree–Fock atoms in their ground configurations, with fractional fillings.", "search": "A neutral's shapes, conformers and spins were searched with the learned potential OrbMol-v2, and then with DFT. Each ion was relaxed in its likely spins, first in def2-SVP, from the neutral's structure, from forms that the potential proposed and, with up to 8 atoms, from stretched and bent ones. It's the lowest form that any start reached, even if its bonds changed. Other isomers weren't searched for, and may lie lower.", "energies": "Differences of single points on those structures, with all electrons and scalar relativity (X2C), in x2c-TZVPPall with diffuse s, p and d functions (on H, x2c-TZVPall with a diffuse s). Each electronic state is the lowest found in ωB97X-D3(BJ), and the other methods start from it. Open shells are unrestricted, and so is a singlet where that was found to lower it. The main method is ωB97M-V, whose VV10 term is added after convergence, and B2GP-PLYP is a double hybrid. Each species has the spin that is lowest in ωB97M-V, unless all three other functionals put another lower. PBE0, and r²SCAN more so, tend to spread a hole or an extra electron too widely, which makes such ions too stable. An anion counts only if it holds its electron, in ωB97M-V and at its own structure, since the energy of one that doesn't depends on the basis.", "CCSD(T)": "On BHandHLYP's determinant of the same state, in x2c-QZVPPall with diffuse s to f functions (on H, x2c-TZVPPall with diffuse s and p). The empty orbitals are cut to the natural ones with fillings over about 10⁻⁴, and MP2 adds the rest. The valence is correlated, with the outer core of groups 1 to 12 and the filled d shell of groups 13 and 14. It isn't extrapolated to a complete basis.", "shared_terms": "Every method's value includes the same spin–orbit shift, from two-component X2C with Boettger's screening, in a split-valence basis, with 30% exact and 70% non-collinear Slater exchange, whose spin part is scaled where a transition metal's spin would otherwise change. In tests that scaling itself lowered a state by up to 0.14 eV (2% of an ionisation energy), and which states had it isn't recorded. The shift can also miss much of a degenerate level's lowering, which matters most in small radicals of heavy metals. Adiabatic values and thresholds are for 0 K, with the same unscaled zero-point energies. Vertical ones have none. An affinity is positive where the anion lies below the neutral.", "neutrals_whose_search_was_refined_in_PBE0-D3(BJ)_in_dft": ["CrO2Br", "CrO2"]}, "checks_against_measurements": ["On 24 measured vertical ionisation energies of transition metals' compounds (d⁰ and d¹⁰ halides and oxides, metallocenes and two carbonyls), ωB97M-V is off by a mean of 0.22 eV (2.3%), which passes the limit of 5% that was set beforehand, as do its trends. It had no case like this one, so this counts as unchecked.", "On 23 measured adiabatic ionisation energies of transition metals' compounds (small oxides, carbonyls, Cp compounds and three monofluorides), ωB97M-V is off by a mean of 0.22 eV (2.9%), which passes the limit of 5% that was set beforehand, as do its trends. It had no case like this one, so this counts as unchecked.", "On 36 measured adiabatic electron affinities of transition metals' compounds (mostly oxides and carbonyls, with only two halides), ωB97M-V is off by a mean of 0.20 eV (9.8%), which passes the limit of 12% that was set beforehand, as do its trends. It had no case like this one, so this counts as unchecked.", "On 14 measured vertical detachment energies (two thirds of them of metal halides' closed-shell anions), ωB97M-V is off by a mean of 0.13 eV (2.7%), but that is too few to judge. It gave no value for 1 more. Its mean signed error is -2.0%, and its largest is 0.22 eV. Its differences between related molecules are 17% off, and 5 of the 5 that are clearly not zero have the right sign. The other methods' mean errors are PBE0-D3(BJ) 11.1% on 14, r²SCAN-D4 15.0% on 14, B2GP-PLYP-D3(BJ) 5.4% on 14, CCSD(T) 1.2% on 14.", "On 16 measured thresholds of dissociative ionisation (of halomethanes, three hydrides and three carbonyls), ωB97M-V is off by a mean of 0.25 eV (2.1%), which passes the limit of 3% that was set beforehand, as do its trends. It had no case like this one, so this counts as unchecked.", "Vertical affinities and the other thresholds have no check of their own."], "check_of_the_search": "120 of these molecules, of up to 25 atoms, were drawn at random and calculated again from other starts, with twice the search. Of 63 main-group ones, 59 kept their ionisation energies and adiabatic affinity within 0.05 eV (about 0.5% of an ionisation energy), and in 1 a value changed by over 0.2 eV or only one search found the ion. Of 57 with a transition metal, 54 kept their ionisation energies and adiabatic affinity within 0.05 eV (about 0.5% of an ionisation energy), and in none a value changed by over 0.2 eV or only one search found the ion.", "check_in_a_second_code": "Psi4 1.11 repeated ωB97M-V's single points for 56 small molecules drawn at random, from its own first guess and with no search for the electronic state. Of 99 adiabatic ionisation energies and affinities, 88 agree within 0.02 eV (about 0.2% of an ionisation energy, or 1% of an affinity), and 9 differ by over 0.1 eV. In 8 of those Psi4's total energies are the higher, as they would be if it stopped in a higher state. The median difference is 0.3 meV. ", "doubts": ["Some of these results are doubtful; see the notes after them."], "ionisation": {"vertical_ionisation_energy": {"eV": {"ωB97M-V": 10.95, "PBE0-D3(BJ)": 10.82, "r²SCAN-D4": 10.37, "B2GP-PLYP-D3(BJ)": 13.56, "CCSD(T)": 10.98}, "agreement": "They agree on its sign, and span 3.19 eV (29% of ωB97M-V's).", "of_which_eV": {"spin–orbit": -0.02}}, "adiabatic_ionisation_energy": {"eV": {"ωB97M-V": 10.61, "PBE0-D3(BJ)": 10.49, "r²SCAN-D4": 10.11, "B2GP-PLYP-D3(BJ)": 8.86, "CCSD(T)": 9.86}, "agreement": "They agree on its sign, and span 1.75 eV (16% of ωB97M-V's).", "of_which_eV": {"zero-point": 0.03, "spin–orbit": -0.01}}, "the_ion's_relaxation_from_the_neutral's_structure_in_ωB97M-V_eV": -0.38, "the_orbital_that_is_emptied_in_ωB97M-V": {"percent_on": {"Cr 3d": 64, "O 2p": 22, "Cr 4s": 6, "Br 4p": 5, "beyond the free atoms' filled and partly filled shells": 4}, "rms_radius_Å": 1.2, "note": "One of the two states is a broken-symmetry singlet, which can make this orbital too local.", "without_that_electron_it_is_a": "singlet"}}, "attachment": {"vertical_electron_affinity": {"eV": {"ωB97M-V": 3.29, "PBE0-D3(BJ)": 3.17, "r²SCAN-D4": 2.76, "B2GP-PLYP-D3(BJ)": 2.56, "CCSD(T)": 3.05}, "agreement": "They agree on its sign, and span 0.73 eV (22% of ωB97M-V's).", "of_which_eV": {"spin–orbit": 0.0}}, "adiabatic_electron_affinity": {"eV": {"ωB97M-V": 3.69, "PBE0-D3(BJ)": 3.57, "r²SCAN-D4": 3.17, "B2GP-PLYP-D3(BJ)": 3.03, "CCSD(T)": 3.53}, "agreement": "They agree on its sign, and span 0.66 eV (18% of ωB97M-V's).", "of_which_eV": {"zero-point": 0.01, "spin–orbit": 0.0}}, "anion's_vertical_detachment_energy": {"eV": {"ωB97M-V": 4.09, "PBE0-D3(BJ)": 3.91, "r²SCAN-D4": 3.45, "B2GP-PLYP-D3(BJ)": 2.89, "CCSD(T)": 4.08}, "agreement": "They agree on its sign, and span 1.20 eV (29% of ωB97M-V's).", "of_which_eV": {"spin–orbit": -0.01}}, "the_ion's_relaxation_from_the_neutral's_structure_in_ωB97M-V_eV": -0.39, "the_extra_electron's_orbital_in_the_relaxed_anion_in_ωB97M-V": {"percent_on": {"Cr 3d": 52, "O 2p": 30, "Br 4p": 12, "beyond the free atoms' filled and partly filled shells": 5}, "rms_radius_Å": 1.5, "without_that_electron_it_is_a": "doublet"}}, "breaking": {"a_threshold_is": "The least energy that an electron has to bring, for two parts at rest in their lowest forms. An ion can appear later than that, since no barrier or rate of breaking is calculated, and attachment happens only at the molecule's resonances, which aren't calculated either. A negative threshold means that the step gives out energy. To break a bond into neutrals or an ion pair, an electron usually has to excite the molecule first, which can take several eV more than the energy given. Only the breaks that are listed were calculated, and another, such as one within a ligand or the loss of H2 or HX, may need less.", "breaks": [{"parts": [{"species": "CrOBr", "name": "bromooxochromium", "spins": {"CrOBr": "quartet", "CrOBr⁺": "triplet", "CrOBr⁻": "quintet"}, "in_ωB97M-V_eV": {"adiabatic ionisation energy": 9.19, "adiabatic electron affinity": 2.04}}, {"species": "O", "name": "oxygen atom", "spins": {"O": "triplet", "O⁺": "quartet", "O⁻": "doublet"}, "in_ωB97M-V_eV": {"adiabatic ionisation energy": 13.79, "adiabatic electron affinity": 1.47}}], "thresholds": [{"bond dissociation energy at 0 K": "CrO2Br → CrOBr + O", "eV": {"ωB97M-V": 4.17, "PBE0-D3(BJ)": 4.22, "r²SCAN-D4": 5.13, "B2GP-PLYP-D3(BJ)": 5.74, "CCSD(T)": 4.79}, "agreement": "They agree on its sign, and span 1.57 eV (38% of ωB97M-V's).", "of_which_eV": {"zero-point": -0.1, "spin–orbit": 0.0}}, {"dissociative ionisation": "e⁻ + CrO2Br → CrOBr⁺ + O + 2 e⁻", "eV": {"ωB97M-V": 13.36, "PBE0-D3(BJ)": 13.36, "r²SCAN-D4": 14.14, "B2GP-PLYP-D3(BJ)": 14.66, "CCSD(T)": 13.82}, "agreement": "They agree on its sign, and span 1.30 eV (10% of ωB97M-V's).", "of_which_eV": {"zero-point": -0.09, "spin–orbit": 0.0}, "dissociation_energy_of_CrO2Br⁺_into_these_in_ωB97M-V_eV": 2.75}, {"dissociative ionisation": "e⁻ + CrO2Br → CrOBr + O⁺ + 2 e⁻", "eV": {"ωB97M-V": 17.96, "PBE0-D3(BJ)": 18.05, "r²SCAN-D4": 18.82, "B2GP-PLYP-D3(BJ)": 19.39, "CCSD(T)": 18.29}, "agreement": "They agree on its sign, and span 1.43 eV (8% of ωB97M-V's).", "of_which_eV": {"zero-point": -0.1, "spin–orbit": 0.0}, "dissociation_energy_of_CrO2Br⁺_into_these_in_ωB97M-V_eV": 7.34}, {"dissociative attachment": "e⁻ + CrO2Br → CrOBr⁻ + O", "eV": {"ωB97M-V": 2.13, "PBE0-D3(BJ)": 2.21, "r²SCAN-D4": 3.21, "B2GP-PLYP-D3(BJ)": 3.46, "CCSD(T)": 2.89}, "agreement": "They agree on its sign, and span 1.33 eV (62% of ωB97M-V's).", "of_which_eV": {"zero-point": -0.12, "spin–orbit": 0.0}, "dissociation_energy_of_CrO2Br⁻_into_these_in_ωB97M-V_eV": 5.83}, {"dissociative attachment": "e⁻ + CrO2Br → CrOBr + O⁻", "eV": {"ωB97M-V": 2.7, "PBE0-D3(BJ)": 2.85, "r²SCAN-D4": 3.65, "B2GP-PLYP-D3(BJ)": 4.37, "CCSD(T)": 3.39}, "agreement": "They agree on its sign, and span 1.67 eV (62% of ωB97M-V's).", "of_which_eV": {"zero-point": -0.1, "spin–orbit": 0.0}, "dissociation_energy_of_CrO2Br⁻_into_these_in_ωB97M-V_eV": 6.4}, {"ion pair": "e⁻ + CrO2Br → CrOBr⁺ + O⁻ + e⁻", "eV": {"ωB97M-V": 11.89, "PBE0-D3(BJ)": 12.0, "r²SCAN-D4": 12.65, "B2GP-PLYP-D3(BJ)": 13.29, "CCSD(T)": 12.42}, "agreement": "They agree on its sign, and span 1.40 eV (12% of ωB97M-V's).", "of_which_eV": {"zero-point": -0.09, "spin–orbit": 0.0}}]}, {"parts": [{"species": "CrO2", "name": "chromium dioxide", "spins": {"CrO2": "triplet", "CrO2⁺": "doublet", "CrO2⁻": "quartet"}, "in_ωB97M-V_eV": {"adiabatic ionisation energy": 9.87, "adiabatic electron affinity": 2.5}}, {"species": "Br", "name": "bromine atom", "spins": {"Br": "doublet", "Br⁺": "triplet", "Br⁻": "singlet"}, "in_ωB97M-V_eV": {"adiabatic ionisation energy": 11.71, "adiabatic electron affinity": 3.23}}], "thresholds": [{"bond dissociation energy at 0 K": "CrO2Br → CrO2 + Br", "eV": {"ωB97M-V": 2.76, "PBE0-D3(BJ)": 2.93, "r²SCAN-D4": 3.49, "B2GP-PLYP-D3(BJ)": 3.51, "CCSD(T)": 3.07}, "agreement": "They agree on its sign, and span 0.75 eV (27% of ωB97M-V's).", "of_which_eV": {"zero-point": -0.05, "spin–orbit": -0.15}}, {"dissociative ionisation": "e⁻ + CrO2Br → CrO2⁺ + Br + 2 e⁻", "eV": {"ωB97M-V": 12.63, "PBE0-D3(BJ)": 12.83, "r²SCAN-D4": 13.0, "B2GP-PLYP-D3(BJ)": 12.19, "CCSD(T)": 12.45}, "agreement": "They agree on its sign, and span 0.81 eV (6% of ωB97M-V's).", "of_which_eV": {"zero-point": -0.04, "spin–orbit": -0.15}, "dissociation_energy_of_CrO2Br⁺_into_these_in_ωB97M-V_eV": 2.02}, {"dissociative ionisation": "e⁻ + CrO2Br → CrO2 + Br⁺ + 2 e⁻", "eV": {"ωB97M-V": 14.47, "PBE0-D3(BJ)": 14.68, "r²SCAN-D4": 15.31, "B2GP-PLYP-D3(BJ)": 15.18, "CCSD(T)": 14.74}, "agreement": "They agree on its sign, and span 0.84 eV (6% of ωB97M-V's).", "of_which_eV": {"zero-point": -0.05, "spin–orbit": -0.2}, "dissociation_energy_of_CrO2Br⁺_into_these_in_ωB97M-V_eV": 3.86}, {"dissociative attachment": "e⁻ + CrO2Br → CrO2⁻ + Br", "eV": {"ωB97M-V": 0.27, "PBE0-D3(BJ)": 0.42, "r²SCAN-D4": 0.98, "B2GP-PLYP-D3(BJ)": 1.32, "CCSD(T)": 0.63}, "agreement": "They agree on its sign, and span 1.05 eV (389% of ωB97M-V's).", "of_which_eV": {"zero-point": -0.06, "spin–orbit": -0.15}, "dissociation_energy_of_CrO2Br⁻_into_these_in_ωB97M-V_eV": 3.96}, {"dissociative attachment": "e⁻ + CrO2Br → CrO2 + Br⁻", "eV": {"ωB97M-V": -0.47, "PBE0-D3(BJ)": -0.33, "r²SCAN-D4": 0.17, "B2GP-PLYP-D3(BJ)": 0.28, "CCSD(T)": -0.19}, "agreement": "They disagree on its sign, and span 0.75 eV (160% of ωB97M-V's).", "of_which_eV": {"zero-point": -0.05, "spin–orbit": 0.01}, "dissociation_energy_of_CrO2Br⁻_into_these_in_ωB97M-V_eV": 3.23}, {"ion pair": "e⁻ + CrO2Br → CrO2⁺ + Br⁻ + e⁻", "eV": {"ωB97M-V": 9.4, "PBE0-D3(BJ)": 9.57, "r²SCAN-D4": 9.67, "B2GP-PLYP-D3(BJ)": 8.96, "CCSD(T)": 9.19}, "agreement": "They agree on its sign, and span 0.71 eV (8% of ωB97M-V's).", "of_which_eV": {"zero-point": -0.04, "spin–orbit": 0.01}}]}], "notes": ["In ωB97M-V the lowest dissociative ionisation here is e⁻ + CrO2Br → CrO2⁺ + Br + 2 e⁻, at 12.63 eV. It's the lowest in the other methods too.", "In ωB97M-V the lowest dissociative attachment here is e⁻ + CrO2Br → CrO2 + Br⁻, at -0.47 eV. It's the lowest in the other methods too."]}, "structures": [{"species": "CrO2Br", "spin": "doublet", "⟨S²⟩_in_ωB97M-V": 0.79, "in_ωB97X-D3(BJ)": {"parts": [{"part": "Cr", "count": 1, "Hirshfeld_charge_e": 0.74, "Hirshfeld_spin": 1.16}, {"part": "O", "count": 2, "distances_Å": {"Cr–O": 1.55}, "Hirshfeld_charge_e": -0.3, "Hirshfeld_spin": -0.07}, {"part": "Br", "count": 1, "distances_Å": {"Cr–Br": 2.265}, "Hirshfeld_charge_e": -0.14, "Hirshfeld_spin": -0.01}], "angles_degrees": {"Br–Cr–O": [121], "O–Cr–O": [116]}, "zero_point_energy_eV": 0.195, "harmonic_wavenumbers_cm⁻¹": "48 168 278 452 1092 1104", "atoms_Å": "Cr 0.000 0.000 0.000; O -0.354 0.795 -1.283; O -1.099 -0.052 1.091; Br 2.138 -0.587 0.464"}}, {"species": "CrO2Br⁺", "spin": "singlet", "spins_relaxed": ["singlet", "triplet"], "electronic_energies_of_other_low_spins_over_this_one_eV": {"triplet": {"ωB97M-V": -0.12, "PBE0-D3(BJ)": 0.09, "r²SCAN-D4": 1.11, "B2GP-PLYP-D3(BJ)": 3.23}}, "starts_relaxed": {"by the learned potential": 24, "by DFT": 15}, "in_ωB97X-D3(BJ)": {"parts": [{"part": "Cr", "count": 1, "Hirshfeld_charge_e": 1.03}, {"part": "O", "count": 2, "distances_Å": {"Cr–O": 1.515}, "Hirshfeld_charge_e": -0.11}, {"part": "Br", "count": 1, "distances_Å": {"Cr–Br": 2.181}, "Hirshfeld_charge_e": 0.19}], "angles_degrees": {"Br–Cr–O": [111], "O–Cr–O": [109]}, "zero_point_energy_eV": 0.227, "harmonic_wavenumbers_cm⁻¹": "206 224 372 498 1166 1194", "atoms_Å": "Cr 0.000 0.000 0.000; O -0.194 1.200 -0.903; O -0.805 0.207 1.267; Br 2.112 -0.306 0.451"}}, {"species": "CrO2Br⁻", "spin": "triplet", "⟨S²⟩_in_ωB97M-V": 2.04, "spins_relaxed": ["singlet", "triplet"], "electronic_energies_of_other_low_spins_over_this_one_eV": {"singlet": {"ωB97M-V": 0.36, "PBE0-D3(BJ)": 0.36, "r²SCAN-D4": 0.23, "B2GP-PLYP-D3(BJ)": 0.31, "note": "This is a mixture of spins (⟨S²⟩ is 0.91 in ωB97M-V), so the pure singlet's gap may differ much. It's probably about twice as large."}}, "starts_relaxed": {"by the learned potential": 40, "by DFT": 16}, "in_ωB97X-D3(BJ)": {"parts": [{"part": "Cr", "count": 1, "Hirshfeld_charge_e": 0.46, "Hirshfeld_spin": 2.05}, {"part": "O", "count": 2, "distances_Å": {"Cr–O": 1.601}, "Hirshfeld_charge_e": -0.52, "Hirshfeld_spin": -0.05}, {"part": "Br", "count": 1, "distances_Å": {"Cr–Br": 2.42}, "Hirshfeld_charge_e": -0.43, "Hirshfeld_spin": 0.05}], "angles_degrees": {"Br–Cr–O": [117], "O–Cr–O": [126]}, "zero_point_energy_eV": 0.181, "harmonic_wavenumbers_cm⁻¹": "146 173 218 365 1009 1011", "atoms_Å": "Cr 0.000 0.000 0.000; O -0.243 0.815 -1.356; O -1.043 -0.178 1.201; Br 2.155 -1.069 0.261"}}], "notes_on_the_results": {"doubts": ["ωB97M-V is 0.76 eV from CCSD(T) for e⁻ + CrO2Br → CrOBr⁻ + O (and over 0.35 eV for the adiabatic ionisation energy and 5 more thresholds), so the main value is unsure.", "CCSD(T) is unsure, since its triples move it by 1.48 eV for e⁻ + CrO2Br → CrOBr⁻ + O (and over 0.6 eV for the adiabatic ionisation energy and 6 more thresholds).", "The double hybrid lies 2.62 eV outside the other functionals' range for the vertical ionisation energy (and over 0.6 eV for the adiabatic ionisation energy and 3 thresholds). Either side may be wrong, as where one determinant describes a species badly.", "In the reference determinant of CCSD(T), CrO2Br is a mixture of spins (⟨S²⟩ is 1.23, against 0.75 for a pure doublet), which makes CCSD(T) and B2GP-PLYP-D3(BJ) less sure.", "The methods disagree on the spin of CrO2Br⁺: the triplet is lower in ωB97M-V, by up to 0.12 eV. The relaxed CrO2Br⁺ is taken as the singlet in every method.", "In the reference determinant of B2GP-PLYP-D3(BJ), CrOBr is a mixture of spins (⟨S²⟩ is 4.23, against 3.75 for a pure quartet), which makes B2GP-PLYP-D3(BJ) less sure.", "The methods disagree on the spin of CrOBr⁺: the singlet is lower in B2GP-PLYP-D3(BJ), by up to 0.43 eV. The relaxed CrOBr⁺ is taken as the triplet in every method.", "In the reference determinant of CCSD(T), CrOBr⁺ is a mixture of spins (⟨S²⟩ is 2.26, against 2.00 for a pure triplet), which makes CCSD(T) and B2GP-PLYP-D3(BJ) less sure.", "In the reference determinant of B2GP-PLYP-D3(BJ), CrO2 is a mixture of spins (⟨S²⟩ is 2.19, against 2.00 for a pure triplet), which makes B2GP-PLYP-D3(BJ) less sure.", "In ωB97M-V, CrO2Br⁺ at the neutral's structure is a mixture of spins (⟨S²⟩ is 0.24, against 0.00 for a pure singlet), and no energy is corrected for that.", "In B2GP-PLYP-D3(BJ), CrO2Br⁺ at the neutral's structure slid away from the electronic state that it started in.", "In ωB97M-V, CrO2Br at the anion's structure is a mixture of spins (⟨S²⟩ is 0.92, against 0.75 for a pure doublet), and no energy is corrected for that.", "In B2GP-PLYP-D3(BJ) the adiabatic affinity is above the vertical detachment energy, by up to 0.13 eV in electronic energy, which a method's own lowest structures and states couldn't give. These are single points on ωB97X-D3(BJ)'s, so at least one of the two values is poor there."]}, "run_times": ["ωB97X-D3(BJ) relaxations of a neutral species, with its vibrations, and its single points in four functionals and with spin–orbit coupling, and its ions at that structure, its Hartree–Fock orbitals and its dipole in small fields, in PySCF, 5 runs (1 to 4 atoms): 18 to 839 s each on 4 vCPUs (AMD EPYC).", "CCSD(T) in a quadruple-zeta basis, in PySCF, 6 runs (4 atoms): 93 to 575 s each on 16 vCPUs (AMD EPYC, Intel Xeon).", "search over the ions' shapes, conformers and spins, with the learned potential OrbMol-v2, 3 runs (3 to 4 atoms): 19 to 36 s each on 4 vCPUs (AMD EPYC).", "ωB97X-D3(BJ) relaxations of a cation, with its vibrations, and its single points in four functionals and with spin–orbit coupling, in PySCF, 5 runs (1 to 4 atoms): 7 to 704 s each on 4 vCPUs (AMD EPYC).", "ωB97X-D3(BJ) relaxations of an anion, with its vibrations, and its single points in four functionals and with spin–orbit coupling, in PySCF, 5 runs (1 to 4 atoms): 10 to 880 s each on 4 vCPUs (AMD EPYC).", "search over shapes, conformers and spins, with the learned potential OrbMol-v2 (3 atoms): 14 s on 4 vCPUs (AMD EPYC).", "CCSD(T) in a quadruple-zeta basis, in PySCF, 9 runs (3 atoms): 134 to 324 s each on 8 vCPUs (AMD EPYC, Intel Xeon).", "CCSD(T) in a quadruple-zeta basis, in PySCF, 6 runs (1 atoms): 5 to 16 s each on 4 vCPUs (AMD EPYC).", "a repeat of two charges' ωB97M-V single points, for the orbital between them, in PySCF (4 atoms): 78 s on 4 vCPUs (Intel Xeon)."]}